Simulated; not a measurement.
{"formula": "Ca3Cu2Br8", "space_group": "C2/m", "property": "spin–orbit splittings at the band edges", "method": {"name": "r²SCAN with spin–orbit coupling", "program": "dft", "known_error": "In our tests on 11 semiconductors with no atom heavier than tellurium, r²SCAN's split-off energies were typically 5% under the measured ones (in Carrier and Wei, arXiv:cond-mat/0403409), while its gaps are usually too narrow, and its spin splittings have had only one test against measurement (Sakano et al., arXiv:1205.3005)."}, "notes": ["The bands, and so the gap, were made self-consistent with spin–orbit coupling, with no atom moved.", "The crystal has an inversion, which with time reversal keeps every level twofold, so no band's spins are split.", "Coordinates of k are in the reciprocal axes of the conventional cell.", "The remaining notes are on the crystal's structure and ground state.", "r²SCAN binds monovalent Cu in halides too weakly against divalent Cu and the metal, by 0.3 to 0.5 eV for each Cu atom in our tests against measurement. So it makes the real CuCl, CuBr and CuI unstable, and halides with less Cu too stable.", "r²SCAN+rVV10 puts Cu's and Ag's filled d levels too high, so such a compound's gap is typically 1 to 2 eV too narrow, and can close."], "structure": {"cell": {"a": 13.583, "b": 8.284, "c": 7.151, "beta": 110.53}, "sites": [["Ca", "2a", 0, 0, 0], ["Ca", "4h", 0, 0.256, 0.5], ["Cu", "4i", 0.3976, 0, 0.9302], ["Br", "4i", 0.1244, 0, 0.7466], ["Br", "4i", 0.3709, 0, 0.2442], ["Br", "8j", 0.1275, 0.2513, 0.2509]], "relaxed_in": "r²SCAN+rVV10", "starting_structure": "a calculated one from the Alexandria database"}, "values": {"r²SCAN_gap_without_the_coupling_eV": 2.73, "r²SCAN_gap_with_the_coupling_eV": 2.7, "valence_top_at": "near k = (1, 0, −0.17)", "conduction_bottom_at": "Γ", "valence_spin_splitting_meV": 0, "valence_spin_splitting_coefficient_α_eV_Å": 0, "conduction_spin_splitting_meV": 0, "conduction_spin_splitting_coefficient_α_eV_Å": 0}, "ground_state": {"method": "r²SCAN+rVV10", "program": "dft", "energy_above_hull_meV_per_atom": 31, "magnetic_order": "none"}, "notes_on_the_results": {"notes": ["Without the coupling, the valence edge at the zone-boundary point k = (1, 0, 0) has three levels within 76 meV. With it, the second pair of levels there lies 58 meV lower than the first, and the third 107 meV lower. The closest fit to one threefold level has a split-off energy of 59 meV. That doesn't count as a value, since without the coupling another level lies only 25 meV beyond them, and may be among those pairs.", "Without the coupling, the conduction edge isn't a threefold level that lies clear of the other bands, so it gets no split-off energy."]}, "run_times": {"this_property": ["r²SCAN single point (13 atoms, 30 k-points): 11 s on 4 vCPUs (Intel Xeon).", "r²SCAN single point (13 atoms, 120 k-points): 9 s on 16 vCPUs (Intel Xeon).", "r²SCAN single point with band energies (13 atoms, 30 k-points, bands at 61 k-points): 8 s on 16 vCPUs (Intel Xeon).", "r²SCAN single point with band energies (13 atoms, 30 k-points, bands at 11 k-points): 22 s on 4 vCPUs (Intel Xeon).", "r²SCAN+SOC single point with band energies (13 atoms, 30 k-points, with a search for the band edges over many further k-points): 21 s on 16 vCPUs (Intel Xeon).", "Together these used 12 vCPU-minutes."]}}